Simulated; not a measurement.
{"formula": "Pd3Au2Zn4", "space_group": "C2/m", "property": "Mössbauer parameters", "of": {"nucleus": "197Au"}, "method": {"name": "r²SCAN", "program": "dft", "known_error": "Those of linear gold(I) were 11 to 38% too small, and those of square-planar gold(III) up to 1.9 mm/s off, most of all where the measured one is near zero."}, "notes": ["Spin–orbit coupling is left out, which can move the gradients at and beside Au. In our tests it moved some heavy elements' by next to nothing, and Bi's in Bi₂Se₃ by over half."], "values": {"sites": {"Au": {"isomer_shift_mm_per_s": null, "quadrupole_splitting_mm_per_s": 1.39, "Vzz_1e21_V_per_m2": 12.9, "asymmetry": 0.28, "Vzz_axis": "at 41° to its shortest bond (to Zn)"}}}, "structure": {"cell": {"a": 8.04, "b": 4.096, "c": 8.161, "beta": 98.81}, "sites": [["Pd", "2a", 0, 0, 0], ["Pd", "4i", 0.3346, 0, 0.4234], ["Au", "4i", 0.3371, 0, 0.7817], ["Zn", "4i", 0.0073, 0, 0.3435], ["Zn", "4i", 0.3326, 0, 0.1078]], "relaxed_in": "r²SCAN", "starting_structure": "a calculated one from the Alexandria database"}, "ground_state": {"method": "r²SCAN", "program": "dft", "energy_above_hull_meV_per_atom": 45, "magnetic_order": "none"}, "notes_on_the_results": {"notes": ["The parameters are for atoms at rest. Velocities are for the γ ray of 77.3 keV. The splitting has the sign of eQVzz, for the ground level's tabulated quadrupole moment Q of +547 mb (Stone, IAEA, INDC(NDS)-0833, 2021).", "At Au the isomer shift comes out as +1.67 mm/s.", "By Löwdin's projections in the DFT code, Au's d orbitals hold 9.77 electrons, and dxy + dx²−y² − (dxz + dyz)/2 − dz² is 0.00, with z along the axis of Vzz. These counts move charge from anions to cations, so they compare only between sites with like neighbours, and to about 0.03 electron. A positive imbalance makes Vzz more positive, but uneven p orbitals, which aren't counted, often outweigh it.", "The isomer shift is against a source in Pt, from the density at the nucleus by a straight line that is fitted to the measured shifts of 12 sites. It misses those by nearly a fifth of their range, so the shift isn't given as a value."]}, "run_times": {"this_property": ["r²SCAN single point with electric field gradients (9 atoms, 3,000 k-points): 82 s on 16 vCPUs (Intel Xeon).", "r²SCAN single point with electric field gradients on a coarser k-mesh as a check (9 atoms, 1,440 k-points): 36 s on 4 vCPUs (Intel Xeon).", "r²SCAN single point (9 atoms, 648 k-points): 22 s on 16 vCPUs (AMD EPYC).", "Together these used 30 vCPU-minutes."]}}